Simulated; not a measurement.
{"formula": "Mg4Zn3", "space_group": "P6/mmm", "property": "electric field gradients and quadrupole couplings", "method": {"name": "r²SCAN", "program": "dft", "known_error": "In our tests on 74 crystals, 83 quadrupole couplings of various elements lay typically 10% from the measured ones, and within 25% four times in five, though small ones can be far off."}, "notes": ["The gradients are for atoms at rest. Vzz is the tensor's principal value of largest size. A coupling is the size of eQVzz/h, for the isotope's tabulated quadrupole moment Q (Stone, IAEA, INDC(NDS)-0833, 2021). A site's number counts its element's sites in the structure's order."], "caution": "Some of these results are doubtful; see the notes after them.", "structure": {"cell": {"a": 5.134, "c": 5.612}, "sites": [["Mg", "2c", "1/3", "2/3", 0], ["Mg", "2e", 0, 0, 0.2497], ["Zn", "3g", 0.5, 0, 0.5]], "relaxed_in": "r²SCAN", "starting_structure": "a calculated one from the Alexandria database"}, "values": {"sites": {"Mg1": {"Vzz_1e21_V_per_m2": 0.66, "asymmetry": 0.0, "isotope": "25Mg", "quadrupole_coupling_size_MHz": 3.15, "highest_NQR_line_MHz": 0.946}, "Mg2": {"Vzz_1e21_V_per_m2": -0.11, "asymmetry": 0.0, "isotope": "25Mg", "quadrupole_coupling_size_MHz": 0.518, "highest_NQR_line_MHz": 0.155}, "Zn": {"Vzz_1e21_V_per_m2": 4.36, "asymmetry": 0.23, "Vzz_axis": "along c", "isotope": "67Zn", "quadrupole_coupling_size_MHz": 12.9, "highest_NQR_line_MHz": 3.82}}}, "ground_state": {"method": "r²SCAN", "program": "dft", "energy_above_hull_meV_per_atom": 33, "magnetic_order": "none"}, "notes_on_the_results": {"notes": ["At Mg1 and Mg2, a coarser mesh of k-points may change the gradient by up to a quarter, or by 0.04 × 10²¹ V/m² where it is small."]}, "run_times": {"this_property": ["r²SCAN single point with electric field gradients (7 atoms, 3,840 k-points): 7 s on 16 vCPUs (AMD EPYC).", "r²SCAN single point with electric field gradients (7 atoms, 1,764 k-points): 14 s on 4 vCPUs (AMD EPYC).", "Together these used 2.8 vCPU-minutes."]}}